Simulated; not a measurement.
{"formula": "Y3Fe2", "space_group": "P4/mbm", "property": "electric field gradients and quadrupole couplings", "method": {"name": "r²SCAN", "program": "dft", "known_error": "In our tests on 74 crystals, none a known magnet or with a U, 83 quadrupole couplings lay typically 10% from the measured ones, but small ones can be far off, and in four salts with nearly degenerate d orbitals Fe's Mössbauer splittings were mostly 1.6 to 3 times too large."}, "notes": ["The gradients are for atoms at rest. Vzz is the tensor's principal value of largest size. A site's number counts its element's sites in the structure's order.", "The gradients are those of the magnetic state, whose order, uneven filling of the orbitals or slight distortion can give a site a gradient or an asymmetry that the structure's symmetry forbids. Where it makes a site's atoms differ, the largest is given.", "The remaining notes are on the crystal's structure and ground state.", "r²SCAN puts the magnetic metals Cr, Fe and Co too low in energy beside many of their compounds, so one that has been made can seem unstable, most of all where that element is among its competing phases.", "r²SCAN can give a metal moments that are too large, or that the real one lacks, and can choose the wrong order."], "caution": "Some of these results are doubtful; see the notes after them.", "structure": {"cell": {"a": 7.65, "c": 4.095}, "sites": [["Y", "2a", 0, 0, 0], ["Y", "4h", 0.1735, 0.6735, 0.5], ["Fe", "4g", 0.3918, 0.8918, 0]], "relaxed_in": "r²SCAN", "starting_structure": "a calculated one from the Alexandria database"}, "values": {"sites": {"Y1": {"Vzz_1e21_V_per_m2": 3.27, "asymmetry": 0.0}, "Y2": {"Vzz_1e21_V_per_m2": 4.65, "asymmetry": 0.12}, "Fe": {"Vzz_1e21_V_per_m2": 3.07, "asymmetry": 0.2, "Vzz_axis": "along c"}}}, "ground_state": {"method": "r²SCAN", "program": "dft", "energy_above_hull_meV_per_atom": 162, "magnetic_order": "ferromagnetic"}, "notes_on_the_results": {"notes": ["By Löwdin's projections, Fe's d orbitals hold 6.74 electrons, and dxy + dx²−y² − (dxz + dyz)/2 − dz² is +0.09, with z along the axis of Vzz. These counts move charge from anions to cations, so they compare only between sites with like neighbours, and to about 0.03 electron. A positive imbalance makes Vzz more positive, but uneven p orbitals, which aren't counted, often outweigh it.", "At Y1 and Y2, a coarser mesh of k-points may change the gradient by up to a quarter, or by 0.04 × 10²¹ V/m² where it is small.", "The remaining notes are on the crystal's structure and ground state.", "Another structure of this formula, one built by analogy in space group Pnnm, lies 43 meV per atom below the crystal."]}, "run_times": {"this_property": ["r²SCAN single point with electric field gradients, 2 runs (10 atoms, spin-polarised): 40 s (784 k-points) and 49 s (1,620 k-points) on 16 vCPUs.", "r²SCAN single point (10 atoms, 512 k-points, spin-polarised): 22 s on 16 vCPUs (AMD EPYC).", "Together these used 30 vCPU-minutes."]}}